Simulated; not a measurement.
{"material": "amorphous Ge₂₆S₅₈Te₁₆", "nominal_atomic_percent": {"Ge": 26.0, "S": 58.0, "Te": 16.0}, "how_its_cells_were_made": "A learned potential (a NEP) cooled 6 melts of about 100 atoms (starting temperature 1200 K) at 0.7 K/ps, under 0.3 GPa, and another, PET-MAD, annealed them. VASP, in r²SCAN+rVV10 without spin, then relaxed each glass's atoms and volume at 0 K. The melts were cooled under a load, which was chosen to bring six trial glasses near their measured densities. So fast a quench leaves more disorder than a real glass has, and the composition may really crystallise or unmix.", "cell": "Number 6 of 6. One cell's values scatter about the glass's.", "atoms_in_the_cell": {"Ge": 26, "S": 58, "Te": 16}, "structure": {"method": "A learned potential's quench, last relaxed in r²SCAN+rVV10 by our DFT code.", "cubic_cell_side_angstrom": 14.342, "positions_angstrom": {"Ge": [[4.13, 14.28, 3.06], [10.76, 12.74, 4.49], [0.94, 0.99, 2.29], [4.52, 0.22, 8.97], [5.62, 6.55, 8.53], [0.1, 4.36, 8.1], [4.05, 7.5, 11.81], [7.35, 13.49, 3.3], [13.59, 5.19, 4.77], [6.75, 9.03, 7.41], [7.16, 1.27, 11.21], [2.89, 13.08, 6.17], [10.4, 0.38, 11.0], [7.45, 4.14, 6.48], [1.59, 4.98, 11.25], [3.9, 2.05, 11.57], [0.87, 10.49, 7.26], [13.35, 2.5, 10.85], [13.28, 7.63, 7.25], [12.7, 3.24, 2.8], [11.98, 12.37, 13.15], [8.36, 10.35, 4.47], [8.94, 2.09, 8.46], [0.13, 0.42, 13.54], [10.81, 10.62, 1.68], [13.79, 12.79, 6.39]], "S": [[0.95, 8.39, 7.95], [4.86, 5.81, 10.49], [9.37, 14.33, 3.75], [7.95, 3.07, 10.19], [9.88, 0.13, 8.85], [5.99, 0.83, 3.89], [6.5, 14.02, 9.79], [7.18, 13.32, 1.1], [5.44, 4.73, 7.25], [12.46, 14.2, 14.31], [14.31, 10.93, 5.25], [13.48, 10.82, 12.7], [7.09, 11.13, 8.13], [8.7, 0.22, 12.43], [2.92, 13.41, 10.03], [12.09, 12.03, 2.85], [10.11, 11.59, 14.11], [1.05, 0.0, 6.24], [4.05, 2.35, 9.4], [4.63, 8.22, 7.44], [13.48, 1.29, 3.55], [7.62, 4.56, 4.28], [13.35, 7.39, 5.02], [3.51, 14.14, 11.87], [0.36, 0.81, 11.38], [4.64, 14.31, 6.78], [3.39, 12.44, 4.11], [13.91, 11.88, 8.44], [0.82, 4.2, 6.01], [13.67, 2.34, 8.65], [5.82, 2.16, 12.73], [0.03, 4.75, 2.72], [8.85, 9.78, 2.36], [2.89, 3.74, 12.59], [7.64, 8.49, 5.41], [10.04, 11.07, 5.71], [11.94, 13.93, 5.97], [7.54, 1.92, 6.75], [5.05, 6.89, 3.53], [0.81, 2.15, 0.41], [11.57, 3.06, 0.92], [2.79, 1.7, 3.33], [1.82, 7.03, 12.07], [6.64, 11.74, 4.48], [0.91, 13.12, 1.82], [12.02, 8.81, 1.21], [11.61, 12.89, 11.02], [11.26, 2.37, 11.57], [13.8, 4.5, 11.75], [12.76, 5.78, 8.35], [9.18, 5.08, 7.61], [1.6, 13.16, 14.23], [7.6, 7.51, 8.83], [11.52, 8.85, 7.79], [2.99, 11.2, 7.37], [11.65, 4.11, 4.58], [2.0, 4.97, 9.07], [10.49, 3.48, 7.74]], "Te": [[2.94, 7.44, 4.48], [5.23, 7.45, 14.15], [1.67, 7.62, 2.01], [5.39, 4.48, 3.44], [8.21, 10.64, 10.2], [10.9, 5.38, 0.76], [11.4, 7.24, 11.71], [14.12, 9.76, 0.5], [3.45, 9.34, 0.86], [4.0, 9.93, 10.86], [6.15, 10.98, 12.07], [9.06, 8.16, 12.86], [7.69, 5.78, 12.65], [4.76, 13.31, 0.72], [12.1, 9.34, 10.12], [8.2, 5.05, 0.94]]}}, "density": {"method": "The volume that VASP's r²SCAN+rVV10 gave after the learned potential's quench.", "known_error": "It was about 4% under the measured density in 32 chalcogenide glasses and films.", "g_per_cm3": 3.26}, "thermal_conductivity": {"method": "Calculated by the harmonic theory of Allen and Feldman, in r²SCAN+rVV10 without spin, by our plane-wave PAW DFT code. That relaxed the cell's atoms again at its volume, to 0.003 eV/Å, and found its force constants by perturbation theory, at 300 eV and Γ. They were interpolated to 4×4×4 wavevectors, with the long-ranged forces of the Born charges. A mode's diffusivity sums its couplings to the others by the heat flux, and we gave that sum's delta function a Gaussian's standard deviation of 0.54 meV, which is four spacings of the lower half of the modes. The modes have Bose–Einstein statistics, and the structure is frozen at every temperature. Anharmonicity, the long free paths of sound waves, any electrons' heat and a film's interfaces are left out.", "known_error": "It usually reads low, and it failed its check on changes. For about 35 chalcogenide glasses and films at room temperature, it gave a median of about 0.75 of the measured value, and 0.6 to 1.15 for eight in ten. Most bulk selenides read about 0.7, as did Ge₂Sb₂Te₅, the best-measured film, while one laboratory's films and two Te-rich glasses mostly read high. It followed the changes among bulk Ge–Ga–Se glasses, but among like tellurides it did worse than assuming none. Other temperatures are unchecked, and many such glasses soften or crystallise below 600 K.", "at_300_k_w_per_m_k": 0.182, "along_x_y_and_z_at_300_k_w_per_m_k": [0.219, 0.151, 0.176], "by_temperature_w_per_m_k": {"100 K": 0.144, "150 K": 0.162, "200 K": 0.172, "250 K": 0.178, "300 K": 0.182, "400 K": 0.186, "500 K": 0.188, "600 K": 0.189}}, "dielectric_response": {"method": "Perturbation theory in r²SCAN+rVV10 by our DFT code, on one shifted k-point, with the ions' part from the harmonic modes at Γ. One soft mode can dominate that part in a cell.", "known_error": "These weren't checked against measurements, and defect levels in a quenched cell's gap can inflate them. In 99 chalcogenide cells the electronic constant was a median 6% above that of a method in VASP, and the static one 9%.", "electronic_dielectric_constant": 5.39, "static_dielectric_constant": 7.5, "mean_born_charges_e": {"Ge": 2.65, "S": -1.29, "Te": 0.37}}, "run_times": ["r²SCAN+rVV10 relaxation, perturbation theory with a field and Allen–Feldman sums in our DFT code (100 atoms): 680 s on 16 vCPUs (AMD EPYC)."]}